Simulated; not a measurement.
{"formula": "Si3N4", "space_group": "Fd-3m", "property": "the band gap in LAK, TASK, mTASK or HLE17, semilocal stand-ins for a hybrid", "method": {"name": "a meta-GGA made for gaps, starting from the crystal as relaxed in r²SCAN", "program": "VASP 6.6.1", "settings": {"functional": "TASK"}, "run_in": "TASK", "in_general": "Each meta-GGA is self-consistent on the ground state's structure and magnetic order, without spin–orbit coupling. In our tests against measured gaps, mean errors for s–p semiconductors and wide-gap insulators were: TASK +0.1 and −0.5 eV, mTASK +0.4 and +0.5, LAK −0.2 and −2.4, HLE17 −0.3 and −1.7, and r²SCAN −0.6 and −2.5. All were low for oxides with empty d shells, and TASK averaged −0.7 in oxides and fluorides. VASP gives the levels, and our own scripts find the band edges. Any check in GPAW calls Libxc through a wrapper of our own for LAK and HLE17, and makes some of its PAW files afresh."}, "values": {"band_gap_in_TASK_in_eV": 4.88, "excess_of_the_least_direct_gap_over_the_band_gap_in_TASK_in_eV": 0.01}, "structure": {"origin_choice": 2, "cell": {"a": 7.73}, "sites": [["Si", "8a", 0.125, 0.125, 0.125], ["Si", "16d", 0.5, 0.5, 0.5], ["N", "32e", 0.2574, 0.2574, 0.2574]], "relaxed_in": "r²SCAN", "starting_structure": "a calculated one from the Open Quantum Materials Database"}, "notes_on_the_results": {"notes": ["Band gap in TASK, by VASP, on the structure that r²SCAN gave: 4.88 eV, indirect, from a point near k = (0.22, 0.22, 0) to Γ. At their nearest, the two edges' k-points lie 0.26 Å⁻¹ apart. The least direct gap is 4.90 eV, at Γ. Here k is in the reciprocal axes of the conventional cell.", "Band gap in r²SCAN itself, by our DFT code in the ground state: 4.03 eV, indirect, from a point near k = (0.29, 0.29, 0) to Γ."]}, "run_times": {"this_calculation": ["VASP, TASK ground state and band-edge search (14 atoms, 5×5×5 k-mesh): 64 s on 16 vCPUs (Intel Xeon)."]}}